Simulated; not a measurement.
{"formula": "C8H7NO6", "space_group": "P2_1/m", "property": "band gap under pressure", "method": {"name": "r²SCAN+rVV10, from cells of slightly less and more volume with the shape and atoms relaxed, at 0 K", "program": "dft", "known_error": "In our tests of r²SCAN on nine mostly stiff crystals without moments, the gap's dE/d ln V was on average 1.0 eV from the measured one and its dE/dP 7 meV per GPa, though a soft crystal's error per GPa can be many times that."}, "notes": ["Its molecules, chains or layers are only weakly bound to one another, so the modulus, and any slope per GPa, is rough.", "The remaining notes are on the crystal's structure and ground state.", "In a crystal of molecules, the gap in r²SCAN+rVV10 was typically 35 to 45% narrower than by G₀W₀ in our tests."], "caution": "Some of these results are doubtful; see the notes after them.", "structure": {"cell": {"a": 8.412, "b": 5.686, "c": 8.686, "beta": 101.04}, "sites": [["C", "2e", 0.0133, 0.25, 0.2296], ["C", "2e", 0.2417, 0.25, 0.8328], ["C", "2e", 0.4067, 0.25, 0.7939], ["C", "2e", 0.4288, 0.25, 0.6387], ["C", "2e", 0.5411, 0.25, 0.9134], ["C", "2e", 0.5846, 0.25, 0.6081], ["C", "2e", 0.7153, 0.25, 0.7321], ["C", "2e", 0.8646, 0.25, 0.3099], ["H", "2e", 0.0189, 0.25, 0.4994], ["H", "2e", 0.1307, 0.25, 0.0137], ["H", "2e", 0.3242, 0.25, 0.5435], ["H", "2e", 0.535, 0.25, 0.0362], ["H", "2e", 0.6067, 0.25, 0.4893], ["H", "2e", 0.7909, 0.25, 0.9712], ["H", "2e", 0.8402, 0.25, 0.7181], ["O", "2e", 0.1185, 0.25, 0.7312], ["O", "2e", 0.1478, 0.25, 0.3167], ["O", "2e", 0.2449, 0.25, 0.9836], ["O", "2e", 0.7253, 0.25, 0.2398], ["O", "2e", 0.9008, 0.25, 0.4643], ["O", "2e", 0.981, 0.25, 0.0805], ["N", "2e", 0.6897, 0.25, 0.8795]], "relaxed_in": "r²SCAN+rVV10", "starting_structure": "a measured one from the Crystallography Open Database"}, "values": {"gap_slope_with_pressure_meV_per_GPa": 39.7, "gap_slope_with_log_volume_eV": -0.75, "least_direct_gap_slope_with_log_volume_eV": -0.9, "hydrostatic_bulk_modulus_GPa": 19.0}, "ground_state": {"method": "r²SCAN+rVV10", "program": "dft", "energy_above_hull_meV_per_atom": 172, "band_gap_eV": 2.99, "magnetic_order": "none"}, "notes_on_the_results": {"notes": ["With 2% less and more volume (steps of 0.02 in ln V), and the shape and atoms relaxed, the pressure changes by +0.41 and −0.35 GPa, which is a bulk modulus of 19.0 GPa. Each 1% of volume changes a by 0.13%, b by 0.72% and c by 0.15%, and the angles too.", "The r²SCAN+rVV10 gap changes by +15 meV when squeezed and by −15 meV when stretched, so dE/d ln V is −0.75 eV and dE/dP is 39.7 meV per GPa.", "The least direct gap changes by +19 meV when squeezed and by −18 meV when stretched, so its dE/d ln V is −0.90 eV and its dE/dP is 47.7 meV per GPa.", "A slope of under 1 eV in the volume is within the method's error, so even its sign is unsure.", "The remaining notes are on the crystal's structure and ground state.", "Its volume ends 7% smaller than in the measured structure from which it began. The calculation leaves out thermal and zero-point expansion."]}, "run_times": {"this_property": ["r²SCAN+rVV10 relaxation in a fixed cell, 7 runs (44 atoms, 120 k-points): from 27 s (1 step) to 61 s (8 steps) on 16 vCPUs (Intel Xeon), summing to 4.9 min.", "r²SCAN+rVV10 single point with band energies, 3 runs (44 atoms, 24 k-points, bands at 36 k-points): 8 to 18 s each on 16 vCPUs, summing to 34 s.", "Together these used 87 vCPU-minutes."]}}